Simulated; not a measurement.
{"formula": "PtGeS3", "space_group": "C2/m", "property": "lattice thermal conductivity", "of": {"temperature_K": 600}, "method": {"name": "the phonons' Boltzmann equation with three-phonon, four-phonon and isotope scattering, and wave-like tunnelling between branches, on forces from r²SCAN+rVV10", "program": "The DFT code, phono3py 4.13 and FourPhonon 1.3, with our own scripts for the force constants", "known_error": "In our test of r²SCAN+rVV10 near 300 K on 14 crystals of layers or chains, and none of molecules, it was typically a factor of 1.4 from the measured value, and mostly too high."}, "notes": ["The crystal is taken as perfectly ordered, and any mixing of its elements on one kind of site, as in a solid solution, would usually lower the conductivity, and greatly if their masses differ widely.", "The conductivity is a mean over directions, for the perfect lattice as it is at 0 K, whether or not that survives to this temperature.", "The force constants were fitted to the forces in 142 randomly displaced supercells, with Born charges found by perturbation theory with r²SCAN.", "Across weak bonds the value is the least sure: in three layered crystals, other random supercells moved it by 11 to 24%, and the ratio of the best direction to the worst by up to 37%.", "The strongest bonds set the cubic forces' share, which says little of a loosely held atom.", "The carriers' medians are weighted by the heat that each mode carries, and that of the free path needn't be the product of the other two. These medians follow whichever modes still carry the heat, so more scattering can raise them.", "The carriers' speed along a direction is only its part that way, and the figures that name no direction are of the mean.", "Branches are counted from the lowest at each wavevector.", "The phonons' mesh has 1,190 wavevectors, and a listed mode's share of the heat is that of all its equivalent wavevectors together. The modes nearest Γ also stand for the longer waves that the mesh misses, so their shares, and those of the lowest frequencies, depend on the mesh. The four-phonon rates are sampled at random, so the lifetime and share of a mode that is scattered mostly that way can be far off.", "Tunnelling between branches is in the conductivity, and is left out of the shares of the heat and of the medians.", "The grains' walls are taken to scatter every phonon. The values by axis within one grain include tunnelling.", "Wavevectors q are in the reciprocal axes of the conventional cell.", "The values leave out spin–orbit coupling.", "The remaining notes are on the crystal's structure and ground state.", "The gap in r²SCAN+rVV10 is typically 20 to 30% too narrow, by our tests."], "structure": {"cell": {"a": 14.324, "b": 3.479, "c": 9.167, "beta": 109.06}, "sites": [["Pt", "4i", 0.1182, 0, 0.4786], ["Ge", "4i", 0.4184, 0, 0.1928], ["S", "4i", 0.1265, 0, 0.9674], ["S", "4i", 0.3242, 0, 0.3469], ["S", "4i", 0.4164, 0, 0.6994]], "relaxed_in": "r²SCAN+rVV10", "starting_structure": "a calculated one from the Alexandria database"}, "values": {"conductivity_W_per_m_K": 8.6, "conductivity_by_axis_W_per_m_K": {"a": 0.78, "b": 24, "c": 0.95}, "principal_conductivities_W_per_m_K": [0.78, 1.0, 24], "isotopically_pure_conductivity_W_per_m_K": 8.8, "conductivity_in_100_nm_grains_W_per_m_K": 6.0, "conductivity_by_axis_within_one_100_nm_grain_W_per_m_K": {"a": 0.58, "b": 17, "c": 0.72}, "frequency_below_which_heat_is_carried_in_100_nm_grains_cm-1": {"50%": 77, "90%": 156}, "percent_of_heat_by_the_lowest_three_branches_in_100_nm_grains": 41, "lattice_thermal_diffusivity_mm2_per_s": 4.7, "isochoric_heat_capacity_MJ_per_m3_K": 1.85, "heat_carriers": {"median_free_path_nm": 39, "median_speed_km_per_s": 2.8, "median_lifetime_ps": 12, "percent_of_heat_capacity_that_carries_half_the_heat": 3.4}, "heat_carriers_along_the_best_direction": {"median_speed_km_per_s": 2.9, "median_lifetime_ps": 12, "percent_of_heat_capacity_that_carries_half_the_heat": 3.1}, "heat_carriers_along_the_worst_direction": {"median_speed_km_per_s": 0.9, "median_lifetime_ps": 15, "percent_of_heat_capacity_that_carries_half_the_heat": 0.39}, "frequency_below_which_heat_is_carried_cm-1": {"50%": 65, "90%": 139}, "percent_of_heat_by_frequency_cm-1": {"0 to 40": 28, "40 to 60": 13, "60 to 80": 20, "80 to 100": 15, "100 to 120": 12, "120 to 140": 3, "140 to 160": 5, "over 160": 5}, "percent_of_heat_by_branch": {"1": 9, "2": 20, "3": 20, "4": 7, "5": 8, "6": 7, "7 to 30": 29}, "modes_that_carry_the_most_heat": [{"branch": 3, "at": "q = (1/5, 1/17, 0)", "equivalent_wavevectors": 4, "frequency_cm-1": 32, "speed_km_per_s": 5.3, "lifetime_ps": 37, "percent_of_heat": 1.5}, {"branch": 3, "at": "q = (1/5, 1/17, −1/7)", "equivalent_wavevectors": 4, "frequency_cm-1": 33, "speed_km_per_s": 5.2, "lifetime_ps": 35, "percent_of_heat": 1.4}, {"branch": 3, "at": "q = (0, 1/17, 0)", "equivalent_wavevectors": 2, "frequency_cm-1": 32, "speed_km_per_s": 5.4, "lifetime_ps": 42, "percent_of_heat": 1.2}, {"branch": 3, "at": "q = (0, 1/17, 1/7)", "equivalent_wavevectors": 4, "frequency_cm-1": 33, "speed_km_per_s": 5.0, "lifetime_ps": 30, "percent_of_heat": 1.1}, {"branch": 3, "at": "q = (2/5, 1/17, −1/7)", "equivalent_wavevectors": 4, "frequency_cm-1": 33, "speed_km_per_s": 4.9, "lifetime_ps": 31, "percent_of_heat": 0.9}, {"branch": 3, "at": "q = (2/5, 1/17, 0)", "equivalent_wavevectors": 4, "frequency_cm-1": 33, "speed_km_per_s": 4.9, "lifetime_ps": 26, "percent_of_heat": 0.7}, {"branch": 3, "at": "q = (1/5, 1/17, 1/7)", "equivalent_wavevectors": 4, "frequency_cm-1": 34, "speed_km_per_s": 4.7, "lifetime_ps": 24, "percent_of_heat": 0.6}, {"branch": 2, "at": "q = (4/5, 1/17, 0)", "equivalent_wavevectors": 4, "frequency_cm-1": 34, "speed_km_per_s": 4.4, "lifetime_ps": 24, "percent_of_heat": 0.5}], "heat_capacity_weighted_anharmonic_linewidth_percent_of_frequency": 1.5, "cubic_forces_at_classical_thermal_displacements_percent_of_harmonic": 22, "four_phonon_percent_of_heat_carrying_phonons_scattering": 19, "tunnelling_percent_of_conductivity": 1}, "ground_state": {"method": "r²SCAN+rVV10", "program": "dft", "energy_above_hull_meV_per_atom": 52, "magnetic_order": "none"}, "notes_on_the_results": {"notes": ["The direction of the lowest principal value lies 7° from a.", "The conductivity would be 37% higher without four-phonon scattering, and 18% lower in the relaxation-time approximation.", "Our own correction for the longest sound waves, which phono3py's mesh samples poorly, gives 4% of the conductivity.", "By the fitted force constants, the lowest optical mode at Γ is 45 cm⁻¹, with 63% of its kinetic energy on Pt and 28% on S; and the lowest mode of the waves that double the cell, at the zone-boundary point q = (1, 0, 0), is 17 cm⁻¹, moving the atoms mostly along b, with 56% of its kinetic energy on Pt, 26% on S and 18% on Ge. Under 40 cm⁻¹ the fit can be off by tens of cm⁻¹, and can hide a weak instability. A mode can be low because its atoms are heavy, so these shares needn't show which atom is held most loosely.", "A separate calculation of its harmonic spectrum, by frozen waves, found no imaginary mode at its own wavevectors."]}, "run_times": {"this_property": ["Drawing of randomly displaced supercells: 1 s on 4 vCPUs (AMD EPYC).", "r²SCAN+rVV10 single point, 128 runs: from 6 s (40 atoms, 10 k-points) to 35 s (50 atoms, 24 k-points) on 16 vCPUs, summing to 24 min.", "r²SCAN+rVV10 single point, 18 runs (30 atoms, 2×2×2 k-mesh): 15 to 17 s each on 4 vCPUs (AMD EPYC), summing to 4.8 min.", "r²SCAN DFPT permittivity and Born charges with their ground state (10 atoms, 108 k-points, further k-points of its own for the field's response): 37 s on 16 vCPUs (Intel Xeon).", "phono3py and FourPhonon, phonon Boltzmann transport with three-phonon scattering and randomly sampled four-phonon processes, after a fit of force constants to given forces (10 atoms, 1,190 three-phonon q-points): 18 min on 16 vCPUs (AMD EPYC).", "Together these used 12 vCPU-hours."]}}